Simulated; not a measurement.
{"formula": "C6H9BBr3P", "space_group": "P2_1/c", "property": "spin–orbit splittings at the band edges", "method": {"name": "r²SCAN with spin–orbit coupling", "program": "dft", "known_error": "In our tests on 11 semiconductors with no atom heavier than tellurium, r²SCAN's split-off energies were typically 5% under the measured ones (in Carrier and Wei, arXiv:cond-mat/0403409), while its gaps are usually too narrow, and its spin splittings have had only one test against measurement (Sakano et al., arXiv:1205.3005)."}, "notes": ["The bands, and so the gap, were made self-consistent with spin–orbit coupling, with no atom moved.", "The crystal has an inversion, which with time reversal keeps every level twofold, so no band's spins are split.", "Coordinates of k are in the reciprocal axes of the conventional cell.", "The remaining notes are on the crystal's structure and ground state.", "In a crystal of molecules, the gap in r²SCAN+rVV10 was typically 35 to 45% narrower than by G₀W₀ in our tests."], "values": {"r²SCAN_gap_without_the_coupling_eV": 4.1, "r²SCAN_gap_with_the_coupling_eV": 4.06, "valence_top_at": "near k = (0.04, 0, −0.21)", "conduction_bottom_at": "near k = (0.5, 0.33, 0)", "valence_spin_splitting_meV": 0, "valence_spin_splitting_coefficient_α_eV_Å": 0, "conduction_spin_splitting_meV": 0, "conduction_spin_splitting_coefficient_α_eV_Å": 0}, "structure": {"cell": {"a": 6.698, "b": 11.14, "c": 15.69, "beta": 111.39}, "sites": [["C", "4e", 0.0079, 0.2144, 0.1278], ["C", "4e", 0.0362, 0.2284, 0.5587], ["C", "4e", 0.3855, 0.1083, 0.0725], ["C", "4e", 0.4492, 0.0735, 0.6568], ["C", "4e", 0.4557, 0.1335, 0.5846], ["C", "4e", 0.456, 0.5961, 0.3467], ["H", "4e", 0.0781, 0.6627, 0.9826], ["H", "4e", 0.1216, 0.1489, 0.1694], ["H", "4e", 0.1311, 0.7322, 0.3545], ["H", "4e", 0.3189, 0.0314, 0.0286], ["H", "4e", 0.3288, 0.0922, 0.686], ["H", "4e", 0.3873, 0.5084, 0.3236], ["H", "4e", 0.3897, 0.6717, 0.3017], ["H", "4e", 0.4241, 0.614, 0.945], ["H", "4e", 0.435, 0.5034, 0.8118], ["B", "4e", 0.1932, 0.2394, 0.3978], ["P", "4e", 0.2681, 0.2493, 0.5296], ["Br", "4e", 0.0176, 0.6285, 0.66], ["Br", "4e", 0.0616, 0.0758, 0.3596], ["Br", "4e", 0.4683, 0.2409, 0.8741]], "relaxed_in": "r²SCAN+rVV10", "starting_structure": "a measured one from the Crystallography Open Database"}, "ground_state": {"method": "r²SCAN+rVV10", "program": "dft", "energy_above_hull_meV_per_atom": 176, "magnetic_order": "none"}, "notes_on_the_results": {"notes": ["Without the coupling, neither edge is a threefold level that lies clear of the other bands, so no split-off energy is given."]}, "run_times": {"this_property": ["r²SCAN single point, 2 runs (80 atoms): 9 s (8 k-points) and 27 s (40 k-points) on 16 vCPUs.", "r²SCAN single point with band energies, 3 runs (80 atoms, 8 k-points): from 21 s (bands at 16 k-points) to 46 s (bands at 37 k-points) on 16 vCPUs (Intel Xeon), summing to 96 s.", "r²SCAN+SOC single point with band energies (80 atoms, 8 k-points, with a search for the band edges over many further k-points): 49 s on 16 vCPUs (Intel Xeon).", "Together these used 48 vCPU-minutes."]}}